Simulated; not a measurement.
{"formula": "EuTe", "space_group": "Fm-3m", "property": "the optical frequencies, with the atoms that move in each", "method": {"name": "lattice dynamics at Γ, starting from the crystal as relaxed in r²SCAN0", "program": "our DFT code", "run_in": "r²SCAN0", "as_run": ["Our DFT code calculated the vibrations at Γ from displacements in r²SCAN0, for the relaxed crystal, in its magnetic order and averaged over that order's domains. The force constants come from a coarser k-mesh than usual, on which soft polar vibrations come out too soft."], "in_general": "The harmonic frequencies at the zone centre of the primitive cell are calculated in the ground state's own method and magnetic order, for a metal or an insulator. They leave out the longitudinal shift, anharmonicity and the rest of the zone, so they can't show that a crystal is stable. Against 15 or more crystals' measurements, r²SCAN's and HSE06's highest frequency was typically 2 or 3% off, more if soft. Our DFT code gives the force constants, or VASP the forces on displaced atoms, from which our own scripts take them. The scripts impose the crystal's symmetry and the acoustic sum rule, and find the modes."}, "values": {"lowest_optical_vibration_at_Γ_in_cm⁻¹": 104, "highest_vibration_at_Γ_without_the_longitudinal_shift_in_cm⁻¹": 104}, "structure": {"cell": {"a": 6.638}, "sites": [["Eu", "4a", 0, 0, 0], ["Te", "4b", 0.5, 0.5, 0.5]], "relaxed_in": "r²SCAN0", "starting_structure": "a measured one from the Crystallography Open Database"}, "notes_on_the_results": {"notes": ["Our DFT code calculated the vibrations at Γ from displacements in r²SCAN0, for the relaxed crystal, in its magnetic order and averaged over that order's domains. The force constants come from a coarser k-mesh than usual, on which soft polar vibrations come out too soft.", "Optical vibrations at Γ in cm⁻¹: 104 (×3). Its kinetic energy is 54% Te and 46% Eu. In a polar crystal these are the transverse frequencies.", "Each element's frequency in cm⁻¹, if one of its atoms moved in every primitive cell, all in step, with the other atoms held, as a root mean square over sites and directions: Eu 70 and Te 77. The root mean square of all the frequencies at Γ, with the three acoustic ones as zero, is 74 cm⁻¹."]}, "run_times": {"this_calculation": ["Our DFT code, r²SCAN0 finite-difference Γ-point phonons with their ground state (4 atoms, 108 k-points, spin-polarised): 5.8 min on 32 vCPUs (Intel Xeon)."]}}